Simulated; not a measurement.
{"formula": "Ga8As7P", "space_group": "F-43m", "property": "refractive index and optical absorption", "method": {"name": "r²SCAN by independent particles, moved to HSE06's gap, without excitons, local fields, phonons or spin–orbit coupling", "program": "dft", "known_error": "In our tests on 54 crystals with direct gaps over 1.2 eV, it missed the refractive index measured below the gap by 3% on average, while Abbe numbers were about a quarter too high, and absorption near the edge was often only half the measured."}, "notes": ["The onsets share the error of HSE06's gap. In our tests on 150 semiconductors to which it gave 1 to 4 eV, HSE06 missed the measured gap by 0.3 eV on average, and was up to about 1 eV too narrow in ionic ones.", "The remaining notes are on the crystal's structure and ground state.", "The gap in r²SCAN is typically 20 to 30% too narrow, by our tests."], "caution": "Some of these results are doubtful; see the notes after them.", "structure": {"cell": {"a": 11.278}, "sites": [["Ga", "16e", 0.1251, 0.1251, 0.1251], ["Ga", "16e", 0.6227, 0.6227, 0.6227], ["As", "4a", 0, 0, 0], ["As", "24g", -0.0001, 0.25, 0.25], ["P", "4b", 0.5, 0.5, 0.5]], "relaxed_in": "r²SCAN", "starting_structure": "an ordered model of a disordered alloy, made by putting other elements into a structure from the Materials Project or the Crystallography Open Database and relaxing it with the learned potential PET-OMat"}, "values": {"refractive_index_at_long_wavelengths": 3.22, "electronic_permittivity": 10.4, "refractive_index_at_589_nm": 3.67, "abbe_number": null, "onset_of_direct_absorption_at_1_per_μm_eV": 1.54, "onset_above_band_gap_eV": 0.04, "onset_of_direct_absorption_at_10_per_μm_eV": 2.73, "direct_absorption_at_589_nm_per_μm": 3.6, "efficiency_of_an_ideal_solar_cell_0.5_μm_thick_by_direct_absorption_percent": 29.0}, "measured": ["Measured on GaP0.125As0.875 (alloy): electronic permittivity 10.231 (single crystal, 87 K, infrared optical measurement).", "Measured on GaAs0.875P0.125 (alloy, F-43m): refractive index 3.26 (polycrystal, at 2070 nm, 300 K, Se- or Te-doped, n~1e18 cm-3).", "Measured on GaAs0.875P0.125 (alloy, F-43m): refractive index 3.41 (polycrystal, at 1030 nm, 300 K, Se- or Te-doped, n~1e18 cm-3)."], "ground_state": {"method": "r²SCAN", "program": "dft", "energy_above_hull_meV_per_atom": 3, "magnetic_order": "none"}, "notes_on_the_results": {"notes": ["Every transition is moved up by 0.39 eV, which makes the least direct gap 1.50 eV, as in HSE06. That is also its band gap.", "The transition across r²SCAN's least direct gap, at Γ, is allowed: its Kane energy 2|p|²/m is 16.98 eV, as a mean over polarisations. That is summed over the 3 transitions within about 0.03 eV of the lowest.", "Up to 8 eV, the mean ε₂, smoothed, has peaks of 13 at 3.1 eV and 31 at 5.0 eV.", "Light of 589 nm lies above the direct gap, so the index there is the real part of a complex one, which we haven't tested and which can change fast with the wavelength. The index rises by 0.3859 from 656 to 486 nm, for an Abbe number of 6.9, which doesn't count, since the crystal absorbs at or near those wavelengths.", "Sunlight (AM1.5G) offers 29.1 mA/cm² above the band gap of 1.50 eV, of which a film 500 nm thick on a mirror, with no reflection at its front, absorbs 26.3. With only the radiative loss of a perfect absorber with that gap, a film's efficiency would be 29.0%.", "Spin–orbit coupling, which is left out, narrows the band gap by 0.09 eV, and may move the onsets by as much."]}, "run_times": {"this_property": ["HSE06 single point (16 atoms, 4×4×4 k-mesh): 37 s on 16 vCPUs (AMD EPYC).", "r²SCAN single point with independent-particle optics, 2 runs (16 atoms, 4×4×4 k-mesh): 15 s (1 k-point for the optics, 24 empty bands) and 3.6 min (68 empty bands) on 4 vCPUs (AMD EPYC).", "Together these used 25 vCPU-minutes."]}}